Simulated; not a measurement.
{"stack_from_the_bottom_up": "Cu(111) | IrAl(110)", "subject": "The electrical resistance and the adhesion of a clean, sharp join of two conductors, as at the floor of a via in a chip's wiring.", "series": ["Sharp joins with Cu(111) (what changes is the other conductor, and with it the match of the lattices)", "Sharp joins with IrAl(110) (what changes is the other conductor, and with it the match of the lattices)"], "method": {"structure": "Plane-wave PAW r²SCAN in our DFT code, at 0 K, with a smooth cutoff centred on 570 eV and no spin–orbit coupling. The slab has 110 atoms and 65 Å², with vacuum beyond it and a dipole correction. Its crystals share one plane lattice, at which each bulk was relaxed along the normal. Each lead's outer planes keep that bulk's spacing, and the upper ones move as one block. The rest was relaxed with 12 k-points in the plane and 0.2 eV of Gaussian smearing, without spin.", "search": "The learned potentials PET-MAD-XS and PET-MAD proposed forms, in 360 relaxations and short anneals. Those varied each crystal's translation and twin, and the number of each lead's atoms at its face (by whole formula units), which come from or go to its bulk. 2 of 2 independent searches ended within 0.01 J/m² of PET-MAD's lowest. r²SCAN relaxed 4 forms, and the lowest that kept both leads' crystals whole is given. The faces, their terminations and orientation, and the repeat were chosen, and not searched. The interfaces were kept sharp, so mixing and reaction weren't tried.", "resistance": "Landauer transmission at zero bias between two semi-infinite perfect crystals, from plane-wave PAW DFT in our DFT code, in r²SCAN, PBEsol, LAK (the meta-GGA of Lebeda, Aschebrock and Kümmel) and PBEsol+SOC (with spin–orbit coupling), all on one structure. The junction's potential comes from a slab of 220 atoms, with about 15 Å or more of each crystal, k-points that span 38 Å or more, a Gaussian smearing of 0.1 eV and no search for lower electronic states. Each crystal's potential comes from a bulk run of its own. The plane waves fade out smoothly around 570 eV in r²SCAN, 360 eV in PBEsol, 570 eV in LAK and 360 eV in PBEsol+SOC. The conductance per area, G, is averaged over the electrons' energies at 300 K, with the atoms at rest, and is summed over 892 inequivalent k-points in r²SCAN, which the program refined. With G₁ and G₂ the perfect crystals' ballistic conductances, the specific resistance is 1/G − (1/G₁ + 1/G₂)/2, a formula that takes the arriving electrons' directions to be randomised. 1 fΩ m² is 10⁻¹⁵ Ω m².", "adhesion": "The work of adhesion parts two materials. A bare lead is left with a perfect, pure face, for which any atoms come from or go to its bulk. Each half keeps the stack's plane lattice, and was shaken and relaxed by r²SCAN, with no search for reconstructions. The energies are single points with 28 k-points and 0.15 eV of smearing, extrapolated to none, each with a search for lower electronic states, which tries other magnetic orders in r²SCAN only. PBEsol and RPBE use r²SCAN's structures, scaled evenly to their own mean volume of the two leads."}, "checks_and_errors": {"resistance": "This method missed its lab check. On sharp joins of 27 pairs of elemental metals, the main method differed from the resistances measured in cold, mostly sputtered multilayers by a factor of 1.8 on average, with 16 too high, and several off by over threefold. A magnet counted by a quarter of the sum of its two spins' resistances. Without the 4 pairs that mix most in those samples the mean factor was 1.6. Where two pairs' measurements differ by over 75%, it ordered them rightly 83% of the time. Through a layer of h-BN it was many orders of magnitude under the one measurement, whose transferred sheet may not have been in clean contact. We found no usable measurement for a conducting liner, a residue or a compound's join. As a second code, SIESTA with TBtrans repeated 88 of our smaller junctions in PBEsol, on the same structures and by the same formula. Of those, 53 had a liner or residue, and 81 were drawn at random. It gave no result on 2 more. It hadn't finished 2 more. Our DFT code's whole resistance differed from SIESTA's by a median 1.9%, and by at most 17%.", "adhesion": "Works of adhesion missed our lab check, on 12 similar pairs, nearly all with Cu. Clean cells at 0 K differed from the measurements, most of which were made hot, by 99% of their size on average (10 too high).", "our_tests_of_these_stacks": "In 12 stacks, longer leads with refined k-points moved the resistance by under 4%, but by 9% through graphene. In eight, denser k-points moved the work by under 1%. Relaxing 4 Å more of each lead moved the work by up to 3%, and the resistance by up to 4% in six joins and by 5, 9 and 21% through three crystalline films. In 12 joins drawn at random, a search of twice the effort from another seed found a form over 0.01 J/m² lower once, by 0.02 J/m². Another orientation can change both values far more. ", "limits": "A real join is often rough, mixed or contaminated. A small repeat has no widely spaced misfit dislocations, and fixes the crystals' orientation and strain."}, "layers_in_r²SCAN": {"lower Cu": {"crystal": "fcc", "surface_cells": 12, "principal_strains_in_the_plane_percent": [-0.7, -1.7], "strain_along_the_normal_percent": 0.8}, "upper IrAl": {"crystal": "CsCl type", "surface_cells": 5, "principal_strains_in_the_plane_percent": [1.7, 0.7], "strain_along_the_normal_percent": -0.8, "least_angle_between_its_closest_rows_and_those_of_the_crystal_below_deg": 5}, "atoms_added_to_the_lower_and_the_upper_lead's_perfect_face": [0, 0]}, "resistance": {"by_method": {"r²SCAN": {"specific_resistance_fOhm_m2": 5.2, "conductance_per_fOhm_m2": 0.1375, "perfect_crystal's_ballistic_conductance_per_fOhm_m2": {"lower Cu": 1.12, "upper IrAl": 0.307}, "percent_of_channels_reflected": {"lower Cu": 87.7, "upper IrAl": 55.2}, "percent_that_must_reflect_for_want_of_a_channel_at_the_same_wavevector_of_this_cell": {"lower Cu": 73.0, "upper IrAl": 1.0}, "program's_estimate_of_the_k_sum's_error_in_the_conductance_percent": 0.9}, "PBEsol": {"specific_resistance_fOhm_m2": 4.75, "conductance_per_fOhm_m2": 0.1481, "perfect_crystal's_ballistic_conductance_per_fOhm_m2": {"lower Cu": 1.12, "upper IrAl": 0.321}, "percent_of_channels_reflected": {"lower Cu": 86.8, "upper IrAl": 53.9}, "percent_that_must_reflect_for_want_of_a_channel_at_the_same_wavevector_of_this_cell": {"lower Cu": 72.0, "upper IrAl": 1.0}, "program's_estimate_of_the_k_sum's_error_in_the_conductance_percent": 0.9}, "LAK": {"specific_resistance_fOhm_m2": 6.27, "conductance_per_fOhm_m2": 0.1178, "perfect_crystal's_ballistic_conductance_per_fOhm_m2": {"lower Cu": 1.12, "upper IrAl": 0.283}, "percent_of_channels_reflected": {"lower Cu": 89.5, "upper IrAl": 58.4}, "percent_that_must_reflect_for_want_of_a_channel_at_the_same_wavevector_of_this_cell": {"lower Cu": 75.0, "upper IrAl": 0.0}, "change_in_the_resistance_on_every_other_k_point_percent": 0.7}, "PBEsol+SOC": {"specific_resistance_fOhm_m2": 5.09, "conductance_per_fOhm_m2": 0.1391, "perfect_crystal's_ballistic_conductance_per_fOhm_m2": {"lower Cu": 1.12, "upper IrAl": 0.302}, "percent_of_channels_reflected": {"lower Cu": 87.6, "upper IrAl": 53.9}, "percent_that_must_reflect_for_want_of_a_channel_at_the_same_wavevector_of_this_cell": {"lower Cu": 73.0, "upper IrAl": 0.0}, "program's_estimate_of_the_k_sum's_error_in_the_conductance_percent": 0.9}}, "range_across_methods_as_percent_of_their_mean": 28.7, "what_it_adds_to_a_via_of_10_by_10_nm_in_r²SCAN_ohm": 52.0, "specific_resistance_if_the_join_scattered_every_electron_at_random_from_r²SCAN's_leads_fOhm_m2": 2.08}, "adhesion": {"lower Cu | upper IrAl": {"work_of_adhesion_J_m2": {"r²SCAN": 3.13, "PBEsol": 3.31, "RPBE": 2.43}, "work_functions_of_the_parted_faces_in_r²SCAN_eV": {"lower half": 4.91, "upper half": 5.12}}}, "other_low_forms": [{"r²SCAN_energy_over_the_given_form_J_m2": 0.019, "r²SCAN_specific_resistance_fOhm_m2": 5.22}], "bonds_and_charges_in_r²SCAN": {"lower Cu | upper IrAl": {"spacing_of_the_two_first_layers_A": 2.21, "their_ranges_of_heights_A": [0.07, 0.08], "pairs_of_the_two_materials": {"Cu-Al": {"shortest_A": 2.51, "within_3.04_A": {"per_nm2": 23.1, "mean_A": 2.64}}, "Cu-Ir": {"shortest_A": 2.58, "within_3.28_A": {"per_nm2": 26.2, "mean_A": 2.74}}}, "atoms_at_the_interface": {"lower Cu": {"Cu": {"atoms": 12, "mean_bader_charge_e": -0.08}}, "upper IrAl": {"Ir": {"atoms": 5, "mean_bader_charge_e": -2.09}, "Al": {"atoms": 5, "mean_bader_charge_e": 2.17}}}}, "the leads' deeper relaxed planes": {"lower Cu": {"Cu": {"atoms": 24, "mean_bader_charge_e": 0.0}}, "upper IrAl": {"Ir": {"atoms": 10, "mean_bader_charge_e": -2.24}, "Al": {"atoms": 10, "mean_bader_charge_e": 2.32}}}, "net_bader_charge_e_per_nm2": {"lower Cu": -1.5, "upper IrAl": 1.5}}, "structure": {"about": "The relaxed slab. Its first 24 atoms and its next 20 are perfect crystal, which the lower and the upper lead continue.", "cell_A": [[4.3066, 0.0, 0.0], [0.0, 15.0696, 0.0], [0.0, 0.0, 32.0]], "atoms_A": [["Cu", 2.822, 5.023, 8.582], ["Cu", 0.669, 6.279, 8.582], ["Cu", 2.822, 7.535, 8.582], ["Cu", 0.669, 8.791, 8.582], ["Cu", 2.822, 10.046, 8.582], ["Cu", 0.669, 11.302, 8.582], ["Cu", 2.822, 12.558, 8.582], ["Cu", 0.669, 13.814, 8.582], ["Cu", 2.822, 0.0, 8.582], ["Cu", 0.669, 1.256, 8.582], ["Cu", 2.822, 2.512, 8.582], ["Cu", 0.669, 3.767, 8.582], ["Cu", 3.528, 6.279, 6.5], ["Cu", 1.375, 7.535, 6.5], ["Cu", 3.528, 8.791, 6.5], ["Cu", 1.375, 10.046, 6.5], ["Cu", 3.528, 11.302, 6.5], ["Cu", 1.375, 12.558, 6.5], ["Cu", 3.528, 13.814, 6.5], ["Cu", 1.375, 0.0, 6.5], ["Cu", 3.528, 1.256, 6.5], ["Cu", 1.375, 2.512, 6.5], ["Cu", 3.528, 3.767, 6.5], ["Cu", 1.375, 5.023, 6.5], ["Ir", 1.813, 9.19, 23.311], ["Ir", 1.813, 12.204, 23.311], ["Ir", 1.813, 0.148, 23.311], ["Ir", 1.813, 3.162, 23.311], ["Ir", 1.813, 6.176, 23.311], ["Al", 3.966, 10.697, 23.311], ["Al", 3.966, 13.711, 23.311], ["Al", 3.966, 1.655, 23.311], ["Al", 3.966, 4.669, 23.311], ["Al", 3.966, 7.683, 23.311], ["Ir", 3.966, 9.19, 25.41], ["Ir", 3.966, 12.204, 25.41], ["Ir", 3.966, 0.148, 25.41], ["Ir", 3.966, 3.162, 25.41], ["Ir", 3.966, 6.176, 25.41], ["Al", 1.813, 10.697, 25.41], ["Al", 1.813, 13.711, 25.41], ["Al", 1.813, 1.655, 25.41], ["Al", 1.813, 4.669, 25.41], ["Al", 1.813, 7.683, 25.41], ["Cu", 0.613, 1.253, 14.828], ["Cu", 2.854, 2.51, 14.791], ["Cu", 0.797, 3.748, 14.801], ["Cu", 3.037, 5.003, 14.839], ["Cu", 0.922, 6.26, 14.85], ["Cu", 3.072, 7.525, 14.859], ["Cu", 0.855, 8.784, 14.818], ["Cu", 2.922, 10.026, 14.799], ["Cu", 0.672, 11.279, 14.806], ["Cu", 2.748, 12.527, 14.816], ["Cu", 0.553, 13.793, 14.86], ["Cu", 2.715, -0.005, 14.833], ["Cu", 1.409, 2.476, 12.731], ["Cu", 3.591, 3.74, 12.725], ["Cu", 1.468, 5.0, 12.748], ["Cu", 3.629, 6.261, 12.754], ["Cu", 1.477, 7.522, 12.754], ["Cu", 3.608, 8.783, 12.737], ["Cu", 1.429, 10.048, 12.733], ["Cu", 3.546, 11.305, 12.718], ["Cu", 1.372, 12.558, 12.745], ["Cu", 3.509, 13.806, 12.734], ["Cu", 1.362, 15.047, 12.755], ["Cu", 3.529, 1.228, 12.721], ["Cu", 2.125, 3.757, 10.65], ["Cu", 4.287, 5.015, 10.666], ["Cu", 2.137, 6.272, 10.659], ["Cu", 4.288, 7.529, 10.669], ["Cu", 2.129, 8.785, 10.654], ["Cu", 4.276, 10.044, 10.656], ["Cu", 2.112, 11.301, 10.644], ["Cu", 4.264, 12.556, 10.653], ["Cu", 2.106, 13.808, 10.649], ["Cu", 4.265, -0.012, 10.655], ["Cu", 2.111, 1.242, 10.644], ["Cu", 4.273, 2.497, 10.653], ["Ir", 3.941, 9.183, 17.058], ["Ir", 3.996, 12.209, 17.054], ["Ir", 4.008, 0.144, 17.061], ["Ir", 3.961, 3.165, 17.052], ["Ir", 3.923, 6.18, 17.073], ["Al", 1.817, 10.695, 16.998], ["Al", 1.863, 13.713, 17.004], ["Al", 1.84, 1.652, 16.999], ["Al", 1.779, 4.677, 17.001], ["Al", 1.767, 7.678, 17.005], ["Ir", 1.798, 9.191, 19.148], ["Ir", 1.832, 12.203, 19.146], ["Ir", 1.839, 0.149, 19.148], ["Ir", 1.81, 3.162, 19.144], ["Ir", 1.786, 6.176, 19.153], ["Al", 3.969, 10.697, 19.088], ["Al", 3.993, 13.709, 19.097], ["Al", 3.98, 1.657, 19.09], ["Al", 3.949, 4.667, 19.096], ["Al", 3.942, 7.686, 19.101], ["Ir", 3.96, 9.191, 21.218], ["Ir", 3.974, 12.204, 21.217], ["Ir", 3.977, 0.149, 21.218], ["Ir", 3.965, 3.161, 21.217], ["Ir", 3.955, 6.175, 21.22], ["Al", 1.814, 10.697, 21.228], ["Al", 1.822, 13.711, 21.228], ["Al", 1.818, 1.655, 21.228], ["Al", 1.807, 4.668, 21.229], ["Al", 1.804, 7.684, 21.23]]}, "run_times": ["r²SCAN relaxation of a bulk crystal, in our DFT code (1 atoms): 6 s on 8 vCPUs (AMD EPYC).", "r²SCAN relaxation of a bulk crystal, in our DFT code (2 atoms): 9 s on 16 vCPUs (AMD EPYC).", "r²SCAN relaxation of the bulk crystals on their common plane lattice, in our DFT code (2 atoms): 60 s on 16 vCPUs (AMD EPYC).", "search for the stack's forms with the learned potentials PET-MAD-XS and PET-MAD, 2 runs (110 atoms): 704 to 780 s each on 16 vCPUs (AMD EPYC).", "r²SCAN relaxation of the stack, in our DFT code, 4 runs (108 to 110 atoms): 20 to 23 s each on one H200.", "r²SCAN single point of a strained bulk crystal, in our DFT code (1 atoms): 49 s on 16 vCPUs (AMD EPYC).", "r²SCAN single point, in our DFT code, 4 runs (50 to 110 atoms): 25 to 58 s each on one H200.", "r²SCAN relaxation of one of the parted halves, in our DFT code, 2 runs (50 to 60 atoms): 12 to 15 s each on one H200.", "PBEsol relaxation of a bulk crystal, in our DFT code (1 atoms): 5 s on 8 vCPUs (AMD EPYC).", "PBEsol relaxation of a bulk crystal, in our DFT code (2 atoms): 21 s on 16 vCPUs (Intel Xeon).", "PBEsol single point, in our DFT code, 3 runs (50 to 110 atoms): 19 to 31 s each on one H200.", "RPBE relaxation of a bulk crystal, in our DFT code (1 atoms): 5 s on 8 vCPUs (AMD EPYC).", "RPBE relaxation of a bulk crystal, in our DFT code (2 atoms): 15 s on 16 vCPUs (AMD EPYC).", "RPBE single point, in our DFT code, 3 runs (50 to 110 atoms): 19 to 39 s each on one H200.", "r²SCAN transmission in our DFT code, 4 runs (220 atoms): 114 to 649 s each on one H200.", "PBEsol transmission in our DFT code, 2 runs (220 atoms): 83 to 360 s each on one H200.", "LAK transmission in our DFT code (220 atoms): 121 s on one H200.", "PBEsol+SOC transmission in our DFT code, 2 runs (220 atoms): 354 to 2,210 s each on one H200."]}